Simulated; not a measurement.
{"material": "amorphous SiO₂/largely crystalline HfO₂ with an oxide layer of 75% C and 25% Lu", "family": "dipole layers between amorphous silica and largely crystalline hafnia", "design": {"dopant": "Lu", "codopant": "C", "share": 75}, "added_cations_1e14_per_cm2": {"C": 5.44, "Lu": 1.81}, "method": "Learned potentials made this structure. NEP89 quenched the two films, and PET-MAD relaxed them, and then, with every mass set to 25 u, melted the middle of the stack at 5000 K, held it at 3200 K for 4.5 ps, cooled it to 1400 K in 9 ps and then to 100 K, and relaxed it. r²SCAN at 500 eV (PAW, Γ point, dipole correction) then relaxed it for up to 12 steps, towards 0.12 eV/Å. Atoms tagged 0 stayed where the potentials put them, and those tagged 2 moved as one body. The undoped stacks' and crystalline oxides' values were calculated beforehand in the DFT code, with the same PAW files. A threshold shift is the vacuum step of a blank, which is the same stack with a layer of HfO₂, less this stack's. In trials with C alone, no chain of bonds joined the silica to the hafnia in 12 of 16 cells. The shift of such a cell is that of two separate faces with the oxide between them, and not of a bonded gate stack. About half of the carbon was free CO₂.", "check_against_measurements": "This method missed its check: for six elements, differences between mean shifts were 0.32 V off, where 0.25 was allowed and predicting no change gives 0.44. That supports a large change's direction, and not its size. The other quantities are unchecked. No measured shift was compared for C. No measured shift was compared for Lu.", "limits": "There is no silicon channel, gate metal or fixed charge, and the layer was put at the interface by hand. The potentials have no explicit long-range electrostatics. PET-MAD's energies favour large dipoles more than r²SCAN's do, so it probably exaggerates differences between layers. The slab's free faces can set its gap. The melt's height is fixed by an assumed volume for each oxide, which the added thickness mostly repeats.", "note": "This is one small glass. Its step scatters from glass to glass by 0.6 to 1.2 V, depending on the layer, so only the mean of many is a prediction. A state's shares are as the DFT code divides it among the atoms, and another division would give other shares.", "zero_of_the_shifts": "The blank only adds HfO₂ to HfO₂, which should shift nothing, yet its vacuum step lies 0.26 ± 0.05 V from that of the stack with no layer, for an unknown cause. So the zero of these shifts is unsure by about that much, and those from the blank were mostly more negative than the measured ones.", "threshold_shift_of_all_cells_V": {"mean": -0.466, "standard_error": 0.112, "cells": 119, "mean_from_the_stack_with_no_layer": -0.196}, "r2SCAN": {"vacuum_step_hafnia_less_silica_eV": 2.133, "slab_gap_eV": 1.107, "highest_filled_state_shares": {"O": 0.91, "Si": 0.0, "Hf": 0.05, "C": 0.0, "Lu": 0.04}, "lowest_empty_state_shares": {"O": 0.58, "Si": 0.42, "Hf": 0.0, "C": 0.0, "Lu": 0.0}, "threshold_shift_V": -3.955, "largest_force_left_eV_per_angstrom": 1.0, "dopants": {"C": {"effective_coordination_number": 2.32, "oxygen_bond_angstrom": 1.203, "share_of_its_oxygens_on_Si": 0.0, "share_of_its_oxygens_on_Hf": 0.21}, "Lu": {"effective_coordination_number": 5.36, "oxygen_bond_angstrom": 2.221, "share_of_its_oxygens_on_Si": 0.09, "share_of_its_oxygens_on_Hf": 0.55}}, "Si_O_Si_bridges": 47, "oxygens_on_one_Si": 1, "O_O_bonds": 0}, "structure_from_the_learned_potentials": {"cell_angstrom": [10.5, 10.5, 30.0], "elements": "O O Si O O O O O O Si Si Si Si O O Si O Si O O O Si Si O O Si O O Si O O O O Si O Si Si O O Si O O O O O O O O Si O O O Si O O O O Si Si Si Si O Si Si O O O O O Si O O Hf O O Hf O Hf Hf O O O Hf Hf O O Hf O Hf O Hf O O O Hf O Hf O O O O O Hf O O O O O O O O O O O O O O O O Hf O O Hf Hf O O O Hf O O Hf Hf O O O Hf O O Hf Hf O Hf Hf Hf O C O O C O O O Lu O O O O C O O Lu C C C O O O", "tags": "11001001010010001110111011101010100111100110100101100101011000010011101021212121212121112222221211111221222211121111211111121122221122221221212211111111111111111111111", "positions_angstrom": [[1.056, 3.011, 12.238], [4.406, 8.48, 9.878], [0.344, 5.976, 6.178], [9.718, 9.804, 5.366], [5.926, 3.141, 10.604], [4.152, 6.838, 7.865], [7.251, 0.693, 5.25], [9.517, 4.525, 11.186], [0.529, 8.757, 7.485], [6.941, 10.061, 11.29], [0.458, 9.596, 8.857], [3.5, 6.407, 6.438], [5.526, 5.842, 11.663], [6.832, 5.11, 6.728], [0.654, 3.058, 7.909], [5.507, 4.121, 6.596], [6.87, 10.351, 9.713], [9.369, 8.46, 10.991], [7.603, 5.102, 9.225], [6.113, 8.684, 7.87], [2.104, 2.275, 9.958], [5.835, 4.247, 9.445], [8.412, 5.569, 10.755], [4.323, 5.068, 5.981], [0.158, 8.761, 11.95], [1.591, 9.442, 11.511], [4.788, 4.653, 12.455], [5.189, 3.599, 8.104], [0.697, 2.073, 9.184], [5.562, 2.706, 5.724], [7.153, 5.686, 11.742], [8.28, 10.356, 7.454], [7.597, 0.841, 11.943], [6.818, 10.139, 8.137], [4.544, 0.043, 5.334], [2.188, 2.018, 11.572], [5.113, 3.103, 12.076], [5.448, 9.79, 11.863], [9.57, 9.304, 9.634], [5.759, 1.071, 5.888], [3.595, 9.379, 7.485], [5.016, 7.252, 12.145], [8.964, 2.68, 12.876], [9.48, 6.137, 7.107], [3.748, 2.269, 11.927], [8.721, 3.647, 7.458], [3.735, 7.748, 5.476], [1.645, 9.224, 9.891], [0.486, 8.895, 5.851], [10.009, 2.21, 10.302], [9.214, 6.915, 10.487], [1.92, 6.02, 6.655], [4.563, 8.34, 8.289], [7.546, 1.148, 14.671], [1.916, 9.595, 5.406], [5.18, 5.574, 10.063], [0.292, 7.362, 5.281], [4.416, 8.603, 11.486], [7.644, 1.782, 13.25], [8.717, 0.44, 5.982], [3.476, 9.358, 5.856], [0.119, 4.393, 5.699], [10.071, 3.192, 6.693], [10.003, 3.059, 11.71], [9.642, 1.796, 5.981], [0.574, 0.648, 8.481], [2.928, 8.745, 12.084], [1.688, 0.511, 11.89], [6.152, 2.587, 13.188], [8.234, 5.179, 7.595], [7.93, 8.809, 11.627], [5.866, 0.78, 7.484], [6.634, 5.877, 23.223], [3.144, 2.703, 14.447], [4.885, 6.99, 22.932], [6.591, 7.044, 19.414], [6.633, 4.504, 24.695], [4.84, 4.382, 20.56], [1.387, 3.213, 24.323], [10.197, 8.274, 20.626], [3.136, 4.504, 24.694], [1.611, 8.273, 18.912], [8.386, 8.464, 24.319], [3.045, 1.686, 19.47], [1.388, 9.719, 22.736], [2.222, 10.012, 15.129], [8.279, 4.408, 20.531], [4.898, 8.273, 19.071], [3.134, 5.877, 23.22], [3.135, 9.754, 24.695], [10.135, 0.63, 23.219], [10.135, 4.507, 24.696], [3.135, 2.063, 24.749], [6.635, 7.313, 24.748], [1.41, 9.479, 20.619], [1.387, 4.468, 22.739], [10.121, 7.071, 18.897], [3.165, 8.379, 20.963], [1.447, 5.781, 19.102], [9.994, 9.421, 14.872], [4.854, 5.8, 19.135], [8.383, 4.468, 22.74], [8.386, 3.213, 24.322], [10.3, 7.784, 17.162], [10.135, 2.065, 24.747], [3.134, 7.313, 24.745], [4.885, 1.742, 22.932], [10.135, 7.316, 24.747], [8.252, 8.141, 19.023], [6.574, 1.731, 17.424], [6.614, 8.37, 20.934], [8.384, 9.718, 22.735], [6.694, 0.359, 21.108], [10.201, 0.347, 21.016], [6.468, 3.222, 20.463], [1.556, 0.293, 19.071], [8.385, 6.993, 22.931], [3.134, 5.711, 21.076], [6.613, 5.69, 21.062], [6.858, 1.57, 19.295], [3.085, 0.39, 21.12], [4.323, 3.323, 18.692], [10.179, 1.365, 19.029], [6.635, 0.628, 23.222], [8.756, 2.786, 19.492], [8.346, 5.686, 19.028], [10.134, 9.756, 24.688], [1.386, 8.464, 24.319], [4.885, 9.715, 22.738], [1.387, 1.745, 22.932], [8.412, 9.429, 20.614], [1.47, 4.428, 20.572], [4.886, 4.466, 22.737], [6.636, 2.063, 24.748], [6.636, 9.754, 24.694], [4.886, 8.461, 24.321], [4.779, 3.556, 16.485], [8.385, 1.744, 22.931], [3.135, 0.628, 23.223], [3.189, 7.076, 19.459], [1.385, 6.993, 22.93], [4.918, 9.632, 20.618], [10.134, 5.879, 23.223], [4.886, 3.212, 24.321], [10.124, 5.216, 21.061], [4.16, 3.016, 17.428], [3.266, 9.624, 17.014], [1.688, 4.099, 15.588], [9.062, 8.733, 14.815], [8.136, 8.052, 14.697], [6.471, 6.812, 16.992], [3.207, 3.169, 20.879], [1.026, 9.564, 16.991], [3.041, 6.872, 14.866], [10.34, 0.772, 17.241], [1.135, 2.822, 19.437], [8.387, 0.256, 19.132], [3.311, 10.052, 15.808], [1.28, 6.387, 13.438], [3.326, 2.043, 17.279], [5.702, 1.634, 15.627], [2.158, 6.634, 14.156], [6.754, 6.036, 16.172], [2.418, 3.393, 15.039], [4.886, 0.729, 19.353], [7.035, 5.282, 15.348], [4.408, 0.027, 15.31]]}, "structure_after_r2SCAN": {"cell_angstrom": [10.5, 10.5, 30.0], "elements": "O O Si O O O O O O Si Si Si Si O O Si O Si O O O Si Si O O Si O O Si O O O O Si O Si Si O O Si O O O O O O O O Si O O O Si O O O O Si Si Si Si O Si Si O O O O O Si O O Hf O O Hf O Hf Hf O O O Hf Hf O O Hf O Hf O Hf O O O Hf O Hf O O O O O Hf O O O O O O O O O O O O O O O O Hf O O Hf Hf O O O Hf O O Hf Hf O O O Hf O O Hf Hf O Hf Hf Hf O C O O C O O O Lu O O O O C O O Lu C C C O O O", "tags": "11001001010010001110111011101010100111100110100101100101011000010011101021212121212121112222221211111221222211121111211111121122221122221221212211111111111111111111111", "positions_angstrom": [[1.056, 3.051, 12.226], [4.397, 8.466, 9.869], [0.344, 5.976, 6.178], [9.718, 9.804, 5.366], [5.805, 3.088, 10.627], [4.152, 6.838, 7.865], [7.251, 0.693, 5.25], [9.537, 4.532, 11.135], [0.529, 8.757, 7.485], [6.938, 10.107, 11.291], [0.458, 9.596, 8.857], [3.5, 6.407, 6.438], [5.552, 5.857, 11.689], [6.832, 5.11, 6.728], [0.654, 3.058, 7.909], [5.507, 4.121, 6.596], [6.893, 10.352, 9.697], [9.361, 8.483, 11.002], [7.662, 5.166, 9.209], [6.113, 8.684, 7.87], [2.139, 2.261, 9.986], [5.713, 4.197, 9.5], [8.435, 5.585, 10.732], [4.323, 5.068, 5.981], [0.162, 8.781, 11.943], [1.6, 9.452, 11.514], [4.84, 4.674, 12.503], [5.189, 3.599, 8.104], [0.731, 2.072, 9.199], [5.562, 2.706, 5.724], [7.173, 5.689, 11.712], [8.28, 10.356, 7.454], [7.604, 0.9, 11.886], [6.818, 10.139, 8.137], [4.544, 0.043, 5.334], [2.188, 2.04, 11.626], [5.126, 3.103, 12.19], [5.427, 9.843, 11.786], [9.572, 9.304, 9.627], [5.759, 1.071, 5.888], [3.595, 9.379, 7.485], [5.054, 7.279, 12.127], [8.976, 2.7, 12.852], [9.48, 6.137, 7.107], [3.704, 2.338, 12.11], [8.721, 3.647, 7.458], [3.735, 7.748, 5.476], [1.648, 9.24, 9.885], [0.486, 8.895, 5.851], [10.037, 2.21, 10.299], [9.233, 6.94, 10.508], [1.92, 6.02, 6.655], [4.563, 8.34, 8.289], [7.804, 0.999, 14.602], [1.916, 9.595, 5.406], [5.167, 5.571, 10.082], [0.292, 7.362, 5.281], [4.428, 8.624, 11.489], [7.68, 1.767, 13.264], [8.717, 0.44, 5.982], [3.476, 9.358, 5.856], [0.119, 4.393, 5.699], [10.071, 3.192, 6.693], [10.007, 3.079, 11.702], [9.642, 1.796, 5.981], [0.574, 0.648, 8.481], [2.93, 8.74, 12.053], [1.692, 0.52, 11.892], [6.244, 2.601, 13.183], [8.234, 5.179, 7.595], [7.919, 8.843, 11.614], [5.866, 0.78, 7.484], [8.122, 5.341, 23.4], [2.186, 1.72, 14.931], [6.373, 6.455, 23.109], [8.07, 6.533, 19.619], [8.12, 3.968, 24.872], [6.302, 3.872, 20.761], [2.874, 2.678, 24.5], [11.704, 7.743, 20.746], [4.624, 3.969, 24.871], [3.178, 7.786, 19.025], [9.873, 7.928, 24.496], [4.468, 1.181, 19.685], [2.876, 9.183, 22.913], [3.345, 8.927, 15.113], [9.752, 3.87, 20.687], [6.381, 7.793, 19.218], [4.622, 5.341, 23.397], [4.622, 9.218, 24.872], [11.623, 0.095, 23.396], [11.623, 3.971, 24.872], [4.623, 1.528, 24.926], [8.123, 6.778, 24.925], [2.902, 8.938, 20.808], [2.874, 3.932, 22.916], [11.574, 6.531, 19.048], [4.662, 7.842, 21.134], [2.897, 5.287, 19.296], [11.013, 9.276, 15.081], [6.352, 5.292, 19.33], [9.871, 3.933, 22.917], [9.873, 2.677, 24.499], [11.743, 7.338, 17.342], [11.623, 1.529, 24.924], [4.622, 6.777, 24.922], [6.373, 1.206, 23.109], [11.623, 6.78, 24.924], [9.712, 7.602, 19.214], [7.956, 0.879, 17.564], [8.077, 7.847, 21.119], [9.871, 9.182, 22.912], [8.183, -0.156, 21.238], [11.694, -0.186, 21.186], [7.881, 2.732, 20.417], [3.038, -0.241, 19.25], [9.872, 6.457, 23.108], [4.603, 5.192, 21.246], [8.112, 5.146, 21.24], [8.365, 1.0, 19.417], [4.552, -0.14, 21.297], [5.392, 2.954, 18.69], [11.659, 0.841, 19.201], [8.122, 0.092, 23.399], [10.212, 2.238, 19.642], [9.844, 5.148, 19.196], [11.622, 9.221, 24.865], [2.874, 7.928, 24.496], [6.372, 9.179, 22.915], [2.874, 1.209, 23.109], [9.906, 8.898, 20.793], [2.942, 3.923, 20.758], [6.374, 3.93, 22.914], [8.124, 1.528, 24.925], [8.123, 9.219, 24.871], [6.373, 7.925, 24.498], [6.016, 2.833, 16.511], [9.872, 1.208, 23.108], [4.622, 0.092, 23.4], [4.677, 6.546, 19.63], [2.872, 6.458, 23.107], [6.391, 9.124, 20.796], [11.622, 5.343, 23.4], [6.374, 2.676, 24.498], [11.592, 4.67, 21.232], [5.359, 2.467, 17.499], [4.87, 9.326, 16.713], [1.221, 3.103, 16.54], [10.064, 8.616, 15.114], [9.1, 7.967, 15.1], [7.967, 6.181, 17.176], [4.711, 2.648, 21.072], [2.563, 9.042, 17.229], [3.537, 6.039, 15.863], [11.924, 0.308, 17.384], [2.581, 2.292, 19.68], [9.918, -0.306, 19.285], [4.534, 9.319, 15.425], [1.726, 6.175, 14.428], [4.649, 1.374, 17.44], [6.484, 0.538, 16.224], [2.619, 6.127, 15.164], [8.303, 5.46, 16.324], [1.704, 2.388, 15.765], [6.316, 0.252, 19.539], [8.622, 4.768, 15.459], [5.392, -0.716, 14.584]]}, "run_times": ["melt and quench of 2 cells with the learned potential PET-MAD, 64 runs (167 atoms): 2,391 to 5,762 s each on 4 vCPUs (AMD EPYC, Intel Xeon).", "r²SCAN relaxation, 122 runs (167 atoms): 195 to 1,183 s each on 16 vCPUs (AMD EPYC, Intel Xeon).", "HSE06 single point, 4 runs (167 atoms): 502 to 599 s each on 16 vCPUs (AMD EPYC).", "r²SCAN relaxation (167 atoms): 534 s on 16 vCPUs (AMD EPYC)."]}